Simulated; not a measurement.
{"formula": "VOF", "space_group": "Ama2", "property": "orbital make-up of the electronic states", "method": {"name": "r²SCAN+U (U = 1 eV on V), with Löwdin's projections of the states", "program": "our DFT code", "known_error": "In our tests on eleven compounds of Cr to Ni, VASP's U, which acts on other orbitals than our DFT code's, gave the d states 1 to 9 points more of the valence edge, in one made the lowest empty state another band's, and moved the d states' centre up by up to 0.4 eV and the anion's p down by up to 0.6 in the five where those were compared, while another choice of orbitals often changes a share by 10 to 60% of itself."}, "notes": ["Our DFT code projects the states on free atoms' orbitals, made orthogonal by Löwdin's method, and our own script averages over energy, so counts and shares are approximate.", "A shell's centre is the mean energy of the middle 80% of its filled states, over all its element's atoms, and its marks are the means around their 10% and 90% points. Its count includes its share of the bonds, so a formally empty shell has one too.", "What a shell has below the lowest energy that is counted, as in the 2s bands of N, O and F, is left out, so its count can be short.", "Energies are from the valence-band top, and states are counted down to −12 eV. A shell may have gaps between its marks, so its centre is a mean and needn't be a level. Weight in a distant band can pull a mark far out, and the centre too.", "The U lowers the filled states of the shell that it acts on and raises the empty ones, so these figures depend on its size.", "The shares of the highest filled and the lowest empty state are means over any states that are degenerate with them. Those within 0.3 eV can differ, since a flatter band nearby can outweigh that state.", "The rest of the states lies in shells that aren't named, such as most elements' outer s, or in no orbital, as between the atoms. Most metals' empty p shells aren't projected on, so their neighbours' counts and shares take in part of that weight.", "The remaining notes are on the crystal's structure and ground state.", "In our tests on oxides, the gap in r²SCAN with a U missed measured ones by 0.5 eV on average, and was about as often too wide as too narrow.", "r²SCAN+U can choose the wrong magnetic order, or give one to a crystal that really has none."], "caution": "The crystal's structure or ground state is in some doubt; see the notes after the results.", "values": {"filled_shells": {"V 3d": {"electrons_per_atom": 3.1, "centre_eV": -2.59, "lower_mark_eV": -6.8, "upper_mark_eV": -0.5}, "O 2p": {"electrons_per_atom": 5.0, "centre_eV": -4.37, "lower_mark_eV": -6.1, "upper_mark_eV": -2.7}, "F 2p": {"electrons_per_atom": 5.6, "centre_eV": -6.64, "lower_mark_eV": -7.7, "upper_mark_eV": -4.9}}, "shares_within_0.3_eV_of_the_valence_band_top_percent": {"V 3d": 74, "O 2p": 22, "F 2p": 3, "the rest": 2}, "shares_within_0.3_eV_of_the_conduction_band_bottom_percent": {"V 3d": 93, "O 2p": 4, "F 2p": 2, "the rest": 1}, "shares_of_the_highest_filled_state_percent": {"V 3d": 66, "O 2p": 30, "F 2p": 3, "the rest": 1}, "shares_of_the_lowest_empty_state_percent": {"V 3d": 98, "F 2p": 1, "O 2p": 1}, "other_spins_edge_below_the_valence_band_top_eV": 2.42, "other_spins_edge_above_the_conduction_band_bottom_eV": 1.41, "top_and_bottom_have_opposite_spins": false}, "structure": {"cell": {"a": 12.301, "b": 6.564, "c": 6.537}, "sites": [["V", "4a", 0, 0, 0], ["V", "4b", 0.25, 0.0073, 0.0604], ["V", "8c", 0.1244, 0.4687, 0.0302], ["O", "4a", 0, 0, 0.7125], ["O", "4b", 0.25, 0.4923, 0.8461], ["O", "8c", 0.1243, 0.1829, 0.0295], ["F", "4a", 0, 0, 0.3208], ["F", "4b", 0.25, 0.4757, 0.2415], ["F", "8c", 0.1255, 0.2905, 0.5286]], "relaxed_in": "r²SCAN+U (U = 1 eV on V)", "starting_structure": "a calculated one from the Alexandria database"}, "ground_state": {"method": "r²SCAN+U", "program": "our DFT code", "energy_above_hull_meV_per_atom": 8, "magnetic_order": "ferromagnetic"}, "notes_on_the_results": {"notes": ["The remaining notes are on the crystal's structure and ground state.", "The crystal lies 8 meV per atom above another structure of this formula, one from our own calculations in space group Pmn2_1.", "The electrons with a U may settle in several states, and this is the lowest that a search found in this cell."]}, "run_times": {"this_property": ["Our DFT code, r²SCAN+U single point with density of states (24 atoms, 147 k-points, 720-point k-mesh for the density of states, spin-polarised): 2.2 min on 16 vCPUs (AMD EPYC)."]}}